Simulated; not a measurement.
{"formula": "Sr2MgAsP", "space_group": "Cmc2_1", "property": "Seebeck coefficient against doping and temperature", "of": {"carriers": "electrons"}, "method": {"name": "Boltzmann equation at a constant relaxation time, on r²SCAN's bands with spin–orbit coupling and without rVV10", "program": "The DFT code and BoltzTraP2 26.3.1", "known_error": "In our only tests with gaps over 1 eV in r²SCAN, on three oxides and TiCoSb, whose gaps reach 2.2 eV, it fell short of all 14 measured coefficients, typically by a third. Our checks add no k-points between the lines that a note describes, so a value can occasionally be off by several times what they show, above all where many bands cross near an edge, as in a supercell."}, "notes": ["Each mass is that of one parabolic band with as many electrons and the same conductivity or Seebeck coefficient.", "The values without an axis are for grains of all orientations side by side.", "While one sign of carrier conducts, the coefficient depends on how the relaxation time changes with energy, and not on its length. The second set of values has scattering in proportion to the density of states, which in doped crystals missed measurements by more, nearly always falling short, and sometimes had the wrong sign.", "Doping only moves the Fermi level in the static crystal's bands, which is crude at 10²¹ per cm³. Phonon drag and polarons are left out, and whether the crystal can be so doped or so heated isn't calculated.", "The remaining notes are on the crystal's structure and ground state.", "The gap in r²SCAN+rVV10 is typically 20 to 30% too narrow, by our tests."], "structure": {"cell": {"a": 4.363, "b": 16.485, "c": 7.674}, "sites": [["Sr", "4a", 0, 0.0396, 0], ["Sr", "4a", 0, 0.2067, 0.3433], ["Mg", "4a", 0, 0.4039, 0.1506], ["As", "4a", 0, 0.4388, 0.7984], ["P", "4a", 0, 0.1701, 0.7307]], "relaxed_in": "r²SCAN+rVV10", "starting_structure": "a calculated one from the Open Quantum Materials Database"}, "values": {"net_doping_per_cm3": [1e+18, 1e+19, 1e+20, 1e+21], "seebeck_coefficient_microvolt_per_K": {"300 K": [-407, -217, -73, -35], "600 K": [-508, -313, -147, -69], "900 K": [-584, -388, -211, -99]}, "seebeck_coefficient_with_scattering_by_density_of_states_microvolt_per_K": {"300 K": [-359, -171, -37, -11], "600 K": [-444, -248, -74, -4], "900 K": [-497, -300, -116, -7]}, "seebeck_coefficient_by_axis_microvolt_per_K": {"a": {"300 K": [-408, -217, -73, -33], "600 K": [-507, -312, -144, -66], "900 K": [-580, -384, -206, -94]}, "b": {"300 K": [-405, -214, -66, -25], "600 K": [-494, -298, -123, -52], "900 K": [-555, -359, -177, -79]}, "c": {"300 K": [-408, -218, -77, -41], "600 K": [-523, -329, -173, -81], "900 K": [-618, -422, -248, -116]}}, "conductivity_over_relaxation_time_1e18_per_ohm_m_s": {"300 K": [0.07, 0.69, 6.3, 39], "600 K": [0.064, 0.63, 5.8, 37], "900 K": [0.056, 0.55, 5.1, 35]}, "conductivity_over_relaxation_time_by_axis_1e18_per_ohm_m_s": {"a": {"300 K": [0.15, 1.5, 13, 74], "600 K": [0.13, 1.3, 12, 72], "900 K": [0.12, 1.1, 10, 68]}, "b": {"300 K": [0.028, 0.28, 2.4, 8.0], "600 K": [0.025, 0.24, 2.1, 7.9], "900 K": [0.019, 0.19, 1.6, 7.6]}, "c": {"300 K": [0.035, 0.35, 3.2, 35], "600 K": [0.033, 0.33, 3.2, 33], "900 K": [0.033, 0.32, 3.2, 30]}}, "undoped_seebeck_coefficient_microvolt_per_K": {"900 K": -380}, "undoped_seebeck_coefficient_with_scattering_by_density_of_states_microvolt_per_K": {"900 K": -660}, "undoped_seebeck_coefficient_by_axis_microvolt_per_K": {"a": {"900 K": -399}, "b": {"900 K": -256}, "c": {"900 K": -394}}, "undoped_conductivity_over_relaxation_time_1e18_per_ohm_m_s": {"900 K": 0.00053}, "undoped_conductivity_over_relaxation_time_by_axis_1e18_per_ohm_m_s": {"a": {"900 K": 0.0011}, "b": {"900 K": 0.0002}, "c": {"900 K": 0.00031}}, "undoped_carriers_of_each_sign_per_cm3": {"900 K": 6600000000000000.0}, "fermi_level_above_the_conduction_band_bottom_eV": {"300 K": [-0.06, 0.01, 0.14, 0.4], "600 K": [-0.17, -0.05, 0.11, 0.39], "900 K": [-0.32, -0.14, 0.07, 0.36]}, "conductivity_mass_in_electron_masses": {"300 K": [0.4, 0.41, 0.45, 0.72], "600 K": [0.44, 0.44, 0.49, 0.75], "900 K": [0.51, 0.51, 0.55, 0.8]}, "seebeck_mass_in_electron_masses": {"300 K": [0.51, 0.51, 0.54, 1.2], "600 K": [0.56, 0.56, 0.64, 1.2], "900 K": [0.68, 0.68, 0.76, 1.2]}, "highest_power_factor_over_relaxation_time_1e10_W_per_m_K2_s": {"300 K": 5.9, "600 K": 19, "900 K": 35}, "doping_at_that_power_factor_per_cm3": {"300 K": 6e+20, "600 K": 7e+20, "900 K": 8e+20}, "seebeck_coefficient_at_that_power_factor_microvolt_per_K": {"300 K": -48, "600 K": -81, "900 K": -107}, "with_a_coefficient_of_at_least_100_microvolt_per_K": {"highest_power_factor_over_relaxation_time_1e10_W_per_m_K2_s": {"300 K": 3.8, "600 K": 17}, "doping_at_that_power_factor_per_cm3": {"300 K": 3e+19, "600 K": 3e+20}, "seebeck_coefficient_at_that_power_factor_microvolt_per_K": {"300 K": -134, "600 K": -101}}, "gap_of_these_bands_eV": 1.5}, "ground_state": {"method": "r²SCAN+rVV10", "program": "dft", "energy_above_hull_meV_per_atom": 0, "magnetic_order": "none"}, "notes_on_the_results": {"notes": ["The bands have a gap of 1.50 eV, against a gap of 1.52 eV without spin–orbit coupling.", "Within 0.3 eV of their bottom, the conduction bands have minima at the zone-boundary point k = (0, 1, 0) (one valley) and at the zone-boundary point k = (0.5, 0.5, 0) (one valley, 0.28 eV higher). Here k is in the reciprocal axes of the conventional cell. Valleys with a barrier of under 15 meV between them count as one. Where two bands cross, the interpolation can make the crossing look like a valley.", "The sums count the calculated bands' states within 1.2 eV of the band edges, with BoltzTraP2's limit on the Fermi function's argument (fd._FD_XMAX) set to 60. For the second set, our script finds the mean squared velocity at each energy in bins of 0.005 meV, on up to eight randomly shifted k-meshes.", "BoltzTraP2 interpolated the bands from 307 k-points that symmetry leaves distinct, and misses further points near the edges by about 1 meV. The crystal's lattice planes lie up to 8.2 Å apart, so each k-point near a band edge was put on a line of 16 across the zone, at right angles to those planes. As a check, the sums were repeated with lines of half as many, and with a Fourier series that is smoother from one line to the next, each time with other random shifts. That changes the given tables of Seebeck coefficients and conductivities by 2% or less, with a coefficient's size taken as at least 86 μV/K and at most 500.", "The undoped values hang on the gap, and the coefficient above all on the assumption that electrons and holes have the same relaxation time. At 900 K they hold only for a perfect crystal, since a real one's defects can outnumber so few carriers. At 300 and 600 K so few carriers cross the gap that they aren't given.", "The highest power factor is sought among the dopings of 10¹⁷ to 10²¹ per cm³ that give the coefficient the carriers' own sign, and leave the Fermi level within 0.5 eV of the gap. At 300 and 600 K its coefficient is under 100 μV/K in size, so the carriers' own conduction of heat would leave a poor thermoelectric."]}, "run_times": {"this_property": ["r²SCAN single point, 2 runs (10 atoms): 8 s (40 k-points) and 26 s (160 k-points) on 4 vCPUs (AMD EPYC).", "r²SCAN single point with band energies, 2 runs (10 atoms, 40 k-points): 13 s (bands at 8 k-points) and 22 s (bands at 45 k-points) on 4 vCPUs (AMD EPYC).", "r²SCAN+SOC single point with band energies, 3 runs (10 atoms, 40 k-points): from 19 s (bands at 37 k-points) to 34 s (bands at 73 k-points) on 16 vCPUs (AMD EPYC), summing to 86 s.", "r²SCAN+SOC single point with band energies (10 atoms, 40 k-points, bands at 174 k-points): 2.4 min on 16 vCPUs (Intel Xeon).", "BoltzTraP2, band interpolation and Boltzmann transport, 3 runs (10 atoms, 20 bands): from 19 s to 24 s (both of those: 307 irreducible k-points) on 4 vCPUs (Intel Xeon), summing to 64 s.", "BoltzTraP2, band interpolation and search for valleys (10 atoms, 20 bands, 139 irreducible k-points): 3 s on 4 vCPUs (AMD EPYC).", "Together these used 70 vCPU-minutes."]}}